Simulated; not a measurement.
{"formula": "LaNi2Al3", "space_group": "Cmcm", "property": "surface energy and work function", "of": {"face": "(1 0 0)", "terminations": ["LaAl, with NiAl at 2.03 Å beneath it as cut", "NiAl, with NiAl at 1.04 Å beneath it as cut"]}, "method": {"name": "r²SCAN on a slab", "program": "dft", "known_error": "In our r²SCAN tests, work functions were 0.2 eV too low on average and up to 0.7 (37 faces of 16 crystals), and five elements' mean surface energies within 21% of measurement; compounds' are untested."}, "notes": ["The slab has no spin, so any moment that Ni would take up at the face is left out.", "The surface stress is rough: in our test on one face of a metal, it went from 0.8 to 1.9 N/m with the mesh and the thickness.", "The cut breaks 20.2 La–Al (3.23 to 3.54 Å), 10.1 La–Ni (3.53 Å), 10.1 Ni–Al (2.44 Å) and 5.1 Al–Al (2.63 Å) bonds per nm², for the two new faces together.", "The slab's two sides differ, so its energy and stress are their means, and any pair of numbers is in the order of the terminations.", "The slab is bare and stoichiometric. A learned potential (PET-OMat) chose its cut and starting positions, from which r²SCAN relaxed it, with its middle held. A reconstruction may have been missed, and no other thickness was tried."], "caution": "The crystal's structure or ground state is in some doubt; see the notes after the results.", "structure": {"cell": {"a": 10.213, "b": 7.765, "c": 5.098}, "sites": [["La", "4c", 0, 0.1499, 0.25], ["Ni", "8e", 0.3014, 0, 0], ["Al", "4c", 0, 0.5623, 0.25], ["Al", "8g", 0.1993, 0.7772, 0.25]], "relaxed_in": "r²SCAN", "starting_structure": "a measured one from the Crystallography Open Database", "slab": {"atoms": 36, "thickness_A": 15.3, "surface_cell": {"a": 5.1, "b": 7.77, "gamma": 90.0}}}, "values": {"mean_surface_energy_J_per_m2": 1.53, "work_function_eV": [3.26, 4.44], "mean_tensile_surface_stress_averaged_over_directions_N_per_m": 0.8, "outer_atoms_move_out_from_slab_middle_A": [{"La": -0.11, "Al": 0.06}, {"Ni": -0.4, "Al": -0.04}]}, "ground_state": {"method": "r²SCAN", "program": "dft", "energy_above_hull_meV_per_atom": 0, "magnetic_order": "none"}, "notes_on_the_results": {"notes": ["The remaining notes are on the crystal's structure and ground state.", "Learned potentials relaxed some other structures of this formula and put them higher, and DFT didn't calculate them, so one may still be lower."]}, "run_times": {"this_property": ["The learned potential PET-OMat, first guess at the structure, which DFT may not use (12 atoms): 8 s on 4 vCPUs (AMD EPYC).", "The learned potential PET-OMat, screening and relaxations of candidate slabs, 3 runs (at most 112 atoms): from 76 s (1 face) to 5.3 min (14 faces) on 16 vCPUs (AMD EPYC), summing to 8.0 min.", "r²SCAN relaxation in a fixed cell, 6 runs (cell with vacuum, 5 steps): from 28 s (24 atoms, 48 k-points) to 82 s (48 atoms, 24 k-points) on 16 vCPUs (AMD EPYC), summing to 4.9 min.", "r²SCAN single point, 10 runs: from 20 s (24 atoms, 99 k-points, cell with vacuum) to 92 s (48 atoms, 55 k-points, cell with vacuum) on 16 vCPUs (AMD EPYC), summing to 6.4 min.", "Together these used 5.1 vCPU-hours.", "These runs were for 6 cuts of its faces together."]}}